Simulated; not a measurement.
{"formula": "Sr3Ga3SbSi2O14", "space_group": "P321", "property": "Seebeck coefficient against doping and temperature", "of": {"carriers": "holes"}, "method": {"name": "Boltzmann equation at a constant relaxation time, on HSE06's bands with spin–orbit coupling, as our own script fitted them to its levels and r²SCAN's", "program": "The DFT code and BoltzTraP2 26.3.1"}, "notes": ["BoltzTraP2 interpolated the bands from 42 k-points that symmetry leaves distinct, and misses further points near the edges by about 4 meV.", "Each mass is that of one parabolic band with as many holes and the same conductivity or Seebeck coefficient.", "The values without an axis are for grains of all orientations side by side.", "While one sign of carrier conducts, the coefficient depends on how the relaxation time changes with energy, and not on its length. The second set of values has scattering in proportion to the density of states, which in doped crystals missed measurements by more, nearly always falling short, and sometimes had the wrong sign.", "Doping only moves the Fermi level in the static crystal's bands, which is crude at 10²¹ per cm³. Phonon drag and polarons are left out, and whether the crystal can be so doped or so heated isn't calculated.", "The remaining notes are on the crystal's structure and ground state.", "The gap in r²SCAN is typically 20 to 30% too narrow, by our tests."], "caution": "Some of these results are doubtful; see the notes after them.", "values": {"net_doping_per_cm3": [1e+18, 1e+19, 1e+20, 1e+21], "seebeck_coefficient_microvolt_per_K": {"300 K": [786, 587, 389, 193], "600 K": [840, 641, 443, 244], "900 K": [870, 672, 473, 274]}, "seebeck_coefficient_with_scattering_by_density_of_states_microvolt_per_K": {"300 K": [732, 534, 339, 160], "600 K": [816, 617, 419, 224], "900 K": [853, 655, 457, 259]}, "seebeck_coefficient_by_axis_microvolt_per_K": {"a": {"300 K": [787, 588, 390, 193], "600 K": [837, 639, 440, 241], "900 K": [864, 666, 467, 268]}, "c": {"300 K": [783, 585, 387, 192], "600 K": [846, 648, 450, 252], "900 K": [883, 685, 486, 288]}}, "conductivity_over_relaxation_time_1e18_per_ohm_m_s": {"300 K": [0.0033, 0.033, 0.33, 3.0], "600 K": [0.0022, 0.022, 0.22, 2.1], "900 K": [0.0016, 0.016, 0.16, 1.6]}, "conductivity_over_relaxation_time_by_axis_1e18_per_ohm_m_s": {"a": {"300 K": [0.0036, 0.036, 0.35, 3.3], "600 K": [0.0024, 0.024, 0.24, 2.2], "900 K": [0.0017, 0.017, 0.17, 1.6]}, "c": {"300 K": [0.0028, 0.028, 0.28, 2.5], "600 K": [0.0019, 0.019, 0.19, 1.8], "900 K": [0.0015, 0.015, 0.15, 1.4]}}, "fermi_level_below_the_valence_band_top_eV": {"300 K": [-0.18, -0.12, -0.06, 0.01], "600 K": [-0.41, -0.29, -0.17, -0.05], "900 K": [-0.66, -0.48, -0.3, -0.12]}, "conductivity_mass_in_electron_masses": {"300 K": [8.5, 8.5, 8.6, 9.3], "600 K": [13, 13, 13, 13], "900 K": [17, 17, 17, 18]}, "seebeck_mass_in_electron_masses": {"300 K": [9.6, 9.6, 9.6, 9.0], "600 K": [7.3, 7.3, 7.3, 7.0], "900 K": [6.1, 6.1, 6.1, 5.9]}, "highest_power_factor_over_relaxation_time_1e10_W_per_m_K2_s": {"300 K": 11, "600 K": 12, "900 K": 12}, "doping_at_that_power_factor_per_cm3": {"300 K": 1e+21, "600 K": 1e+21, "900 K": 1e+21}, "seebeck_coefficient_at_that_power_factor_microvolt_per_K": {"300 K": 193, "600 K": 244, "900 K": 274}, "gap_of_these_bands_eV": 5.5}, "structure": {"cell": {"a": 8.286, "c": 5.091}, "sites": [["Sr", "3e", 0.4324, 0, 0], ["Ga", "3f", 0.7493, 0, 0.5], ["Sb", "1a", 0, 0, 0], ["Si", "2d", "1/3", "2/3", 0.4674], ["O", "2d", "1/3", "2/3", 0.7812], ["O", "6g", 0.094, 0.2223, 0.7711], ["O", "6g", 0.1681, 0.6952, 0.3348]], "relaxed_in": "r²SCAN", "starting_structure": "a calculated one from the Materials Cloud three-dimensional crystals database, as copied in the data set Massive Atomic Diversity"}, "ground_state": {"method": "r²SCAN", "program": "dft", "energy_above_hull_meV_per_atom": 0, "magnetic_order": "none"}, "notes_on_the_results": {"notes": ["The holes are so heavy that they may hop rather than move in bands, which the calculation assumes.", "The bands are r²SCAN's, corrected by a fit to HSE06's own levels at 36 k-points. Near the edges the fit misses a point that is left out of it by about 2 meV, on average.", "The bands have a gap of 5.50 eV, against a gap of 4.39 eV in r²SCAN with spin–orbit coupling.", "Within 0.3 eV of their top, the valence bands have maxima at a point near k = (0, 0, 0.32) (2 valleys, with one spin), at L (one valley, with one spin, 0.02 eV lower), at A (one valley, 0.06 eV lower), at A (one valley, shared by 2 bands, 0.10 eV lower) and further off at other points. Here k is in the reciprocal axes of the conventional cell. Valleys with a barrier of under 15 meV between them count as one. Where the coupling parts the spins, a valley that is named for a point may lie beside it.", "The highest power factor is sought among the dopings of 10¹⁷ to 10²¹ per cm³ that give the coefficient the carriers' own sign, and leave the Fermi level within 0.5 eV of the gap. At 300, 600 and 900 K it is still rising at one of those limits."], "on_the_method": {"known_error": "In our only tests with gaps over 1 eV in r²SCAN, on three oxides and TiCoSb, whose gaps reach 2.2 eV, it fell short of all 14 measured coefficients, typically by a third."}}, "run_times": {"this_property": ["r²SCAN+SOC single point with band energies, 4 runs (23 atoms, 36 k-points): from 16 s (bands at 3 k-points) to 79 s (bands at 52 k-points) on 16 vCPUs (AMD EPYC), summing to 2.9 min.", "Gaussian-process model of a hybrid's correction to the bands, 3 runs: 1 to 3 s each on 4 vCPUs (AMD EPYC), summing to 6 s.", "HSE06+SOC single point with band energies, 3 runs (23 atoms, 16 k-points, light settings): from 2.5 min (bands at 9 k-points) to 3.9 min (bands at 12 k-points) on 32 vCPUs (AMD EPYC), summing to 9.7 min.", "BoltzTraP2, band interpolation and Boltzmann transport (23 atoms, 34 bands, 42 irreducible k-points): 15 s on 4 vCPUs (AMD EPYC).", "BoltzTraP2, band interpolation and search for valleys (23 atoms, 34 bands, 42 irreducible k-points): 5 s on 4 vCPUs (AMD EPYC).", "Together these used 6.0 vCPU-hours."]}}